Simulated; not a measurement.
{"formula": "Mn2GeTe2F2", "space_group": "P-4m2", "property": "orbital make-up of the electronic states", "method": {"name": "r²SCAN, with Löwdin's projections of the states", "program": "our DFT code", "known_error": "In our tests on 61 crystals, our DFT code and VASP agreed within 0.05 eV on a centre and 1 point on a share nine times in ten, but another choice of orbitals often changes a share by 10 to 60% of itself, and typically moves a centre by 0.1 eV, or by 0.3 for an early metal's d and 0.7 for a metal's p."}, "notes": ["Our DFT code projects the states on free atoms' orbitals, made orthogonal by Löwdin's method, and our own script averages over energy, so counts and shares are approximate.", "A shell's centre is the mean energy of the middle 80% of its filled states, over all its element's atoms, and its marks are the means around their 10% and 90% points. Its count includes its share of the bonds, so a formally empty shell has one too.", "What a shell has below the lowest energy that is counted, as in the 2s bands of N, O and F, is left out, so its count can be short.", "Energies are from the valence-band top, and states are counted down to −12 eV, or −17 for Ge 4s and Te 5s. A shell may have gaps between its marks, so its centre is a mean and needn't be a level. Weight in a distant band can pull a mark far out, and the centre too.", "The shares of the highest filled and the lowest empty state are means over any states that are degenerate with them. Those within 0.3 eV can differ, since a flatter band nearby can outweigh that state.", "The rest of the states lies in shells that aren't named, such as most elements' outer s, or in no orbital, as between the atoms. At the lowest empty state it is so large that the named shells are a poor description. Most metals' empty p shells aren't projected on, so their neighbours' counts and shares take in part of that weight.", "These states are calculated without spin–orbit coupling, which would split Te 5p.", "The remaining notes are on the crystal's structure and ground state.", "With spin–orbit coupling a gap in r²SCAN is usually too narrow, so it needn't be nearer the real one than the gap without.", "r²SCAN can choose the wrong magnetic order, or give one to a crystal that really has none."], "caution": "The crystal's structure or ground state is in some doubt; see the notes after the results.", "values": {"filled_shells": {"Mn 3d": {"electrons_per_atom": 5.3, "centre_eV": -3.8, "lower_mark_eV": -5.7, "upper_mark_eV": -2.7}, "Ge 4s": {"electrons_per_atom": 1.9, "centre_eV": -7.58, "lower_mark_eV": -12.0, "upper_mark_eV": -1.0}, "Ge 4p": {"electrons_per_atom": 2.0, "centre_eV": -3.61, "lower_mark_eV": -8.3, "upper_mark_eV": -1.4}, "Te 5s": {"electrons_per_atom": 1.8, "centre_eV": -11.58, "lower_mark_eV": -12.6, "upper_mark_eV": -7.3}, "Te 5p": {"electrons_per_atom": 4.5, "centre_eV": -3.03, "lower_mark_eV": -6.1, "upper_mark_eV": -0.8}, "F 2p": {"electrons_per_atom": 5.7, "centre_eV": -7.07, "lower_mark_eV": -8.2, "upper_mark_eV": -4.9}}, "shares_within_0.3_eV_of_the_valence_band_top_percent": {"Te 5p": 60, "Ge 4s": 15, "Mn 3d": 12, "Ge 4p": 3, "F 2p": 3, "Te 5s": 2, "the rest": 6}, "shares_within_0.3_eV_of_the_conduction_band_bottom_percent": {"Te 5p": 24, "Ge 4p": 24, "Mn 3d": 14, "F 2p": 2, "Te 5s": 2, "the rest": 34}, "shares_of_the_highest_filled_state_percent": {"Te 5p": 58, "Ge 4s": 20, "Mn 3d": 14, "F 2p": 3, "Te 5s": 1, "the rest": 3}, "shares_of_the_lowest_empty_state_percent": {"Te 5p": 38, "Ge 4p": 14, "Mn 3d": 5, "F 2p": 1, "Te 5s": 1, "the rest": 41}}, "structure": {"cell": {"a": 3.82, "c": 9.707}, "sites": [["Mn", "2g", 0, 0.5, 0.3731], ["Ge", "1a", 0, 0, 0], ["Te", "2g", 0, 0.5, 0.7846], ["F", "1c", 0.5, 0.5, 0.5], ["F", "1d", 0, 0, 0.5]], "relaxed_in": "r²SCAN", "starting_structure": "a calculated one from the Open Quantum Materials Database"}, "ground_state": {"method": "r²SCAN", "program": "our DFT code", "energy_above_hull_meV_per_atom": 260, "magnetic_order": "antiferromagnetic"}, "notes_on_the_results": {"notes": ["The remaining notes are on the crystal's structure and ground state.", "The ground state's band edges weren't searched for again with spin–orbit coupling, so its gap with that may be too wide.", "Without a U, the gap in r²SCAN of a compound with moments on an open d shell can be several times too narrow."]}, "run_times": {"this_property": ["Our DFT code, r²SCAN single point with density of states (28 atoms, 48 k-points, 384-point k-mesh for the density of states, spin-polarised): 2.5 min on 16 vCPUs (AMD EPYC)."]}}